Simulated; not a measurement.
{"formula": "Cs2Rb2RhO4", "space_group": "C2/m", "property": "electric field gradients and quadrupole couplings", "method": {"name": "r²SCAN", "program": "dft", "known_error": "In our tests on 74 crystals, none a known magnet or with a U, 83 quadrupole couplings lay typically 10% from the measured ones, but small ones can be far off, and in four salts with nearly degenerate d orbitals Fe's Mössbauer splittings were mostly 1.6 to 3 times too large."}, "notes": ["The gradients are for atoms at rest. Vzz is the tensor's principal value of largest size. A coupling is the size of eQVzz/h, for the isotope's tabulated quadrupole moment Q (Stone, IAEA, INDC(NDS)-0833, 2021).", "The gradients are those of the magnetic state, whose order, uneven filling of the orbitals or slight distortion can give a site a gradient or an asymmetry that the structure's symmetry forbids. Where it makes a site's atoms differ, the largest is given. An NQR line leaves out the hyperfine field of that order, which would split it.", "The remaining notes are on the crystal's structure and ground state.", "r²SCAN can choose the wrong magnetic order, or give one to a crystal that really has none."], "caution": "The crystal's structure or ground state is in some doubt; see the notes after the results.", "structure": {"cell": {"a": 9.718, "b": 6.6, "c": 6.653, "beta": 104.42}, "sites": [["Cs", "4i", 0.1915, 0, 0.5905], ["Rb", "4i", 0.374, 0, 0.1306], ["Rh", "2a", 0, 0, 0], ["O", "8j", 0.0992, 0.2049, 0.1842]], "relaxed_in": "r²SCAN", "starting_structure": "a calculated one, made by putting other elements into a structure from the Materials Project or the Crystallography Open Database and relaxing it with the learned potential PET-OMat"}, "values": {"sites": {"Cs": {"Vzz_1e21_V_per_m2": -14.6, "asymmetry": 0.56, "isotope": "133Cs", "quadrupole_coupling_size_MHz": 1.21, "highest_NQR_line_MHz": 0.252}, "Rb": {"Vzz_1e21_V_per_m2": 8.5, "asymmetry": 0.29, "Vzz_axis": "at 82° to its shortest bond (to O)", "isotope": "87Rb", "quadrupole_coupling_size_MHz": 27.4, "highest_NQR_line_MHz": 13.9}, "Rh": {"Vzz_1e21_V_per_m2": 12.1, "asymmetry": 0.01}, "O": {"Vzz_1e21_V_per_m2": -7.26, "asymmetry": 0.12, "isotope": "17O", "quadrupole_coupling_size_MHz": 4.49, "highest_NQR_line_MHz": 1.34}}}, "ground_state": {"method": "r²SCAN", "program": "dft", "energy_above_hull_meV_per_atom": 3, "magnetic_order": "antiferromagnetic"}, "notes_on_the_results": {"notes": ["The remaining notes are on the crystal's structure and ground state.", "Without a U, the gap in r²SCAN of a compound with moments on an open d shell can be several times too narrow.", "The ground state leaves out spin–orbit coupling, which is strong on Rh, and can change or remove the moments, and with them the order and any gap."]}, "run_times": {"this_property": ["r²SCAN single point with electric field gradients (18 atoms, 96 k-points, spin-polarised): 23 s on 16 vCPUs (Intel Xeon)."]}}